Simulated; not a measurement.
{"formula": "WTe2", "space_group": "P-6m2", "property": "vacancy", "of": {"defect": "Te vacancy", "charge": 0}, "method": {"name": "r²SCAN+rVV10 supercell, relaxed in a fixed cell", "program": "dft", "known_error": "In 25 pure metals the vacancy's energy was 0.3 eV from the measured one on average and up to 1.1 eV off, and five vacancies other than O's in compounds with a gap were 0.2 to 1.1 eV too low; no alloy or metallic compound was checked, and of magnetic compounds only two oxides, whose O vacancies were 0.3 and 0.9 eV too high."}, "notes": ["It is in a supercell of 72 atoms that repeats every 12.2 Å.", "In the compound the chemical potential of Te is at most its element's, and wherever it is lower, the vacancy costs less by as much.", "Only the neutral defect was calculated, though in a crystal with a gap a charged one may cost less.", "The values leave out spin–orbit coupling.", "The remaining notes are on the crystal's structure and ground state.", "Without spin–orbit coupling, a narrow gap in r²SCAN+rVV10 of a compound of Sb, Te, Hg or Tl can be too wide as well as too narrow.", "With spin–orbit coupling a gap in r²SCAN+rVV10 is usually too narrow, so it needn't be nearer the real one than the gap without."], "caution": "Some of these results are doubtful; see the notes after them.", "structure": {"cell": {"a": 3.535, "c": 7.843}, "sites": [["W", "1a", 0, 0, 0], ["Te", "2h", "1/3", "2/3", 0.2296]], "relaxed_in": "r²SCAN+rVV10", "starting_structure": "a calculated one from the Alexandria database"}, "values": {"formation_energy_with_its_atom_put_in_its_element_eV": 2.62, "the_same_with_no_atom_moved_eV": 3.21, "element_as": "trigonal Te (space group P3_121)", "change_of_net_moment_muB": 0.0}, "ground_state": {"method": "r²SCAN+rVV10", "program": "dft", "energy_above_hull_meV_per_atom": 65, "magnetic_order": "none"}, "notes_on_the_results": {"notes": ["Another defect let the crystal relax to a form that is 13 meV per atom lower, so the crystal is unstable at 0 K, and these numbers are for the undistorted form.", "Relaxing moves the nearest atoms: 3 W by 0.16 Å inwards. The distances that shorten by 0.4 Å or more, to under 3.6 Å, are 3 W–W from 3.53 to 3.06 Å.", "The crystal's gap in r²SCAN+rVV10 is 1.13 eV, and the vacancy leaves no level deep in it, and no free electrons or holes. Its empty levels lie down to about 0.1 eV under the conduction band, and its filled levels lie in the valence band or near it, so any electrons that it frees lie that low, which doesn't rule out a deep donor.", "A learned potential (PET-OMat) gave DFT its first guess, and found no other low minimum by pushing the atoms around this vacancy.", "The remaining notes are on the crystal's structure and ground state.", "The crystal lies 65 meV per atom above another structure of this formula, one from the Materials Project in space group Pmn2_1."]}, "run_times": {"this_property": ["The learned potential PET-OMat, relaxations of a supercell with a vacancy (71 atoms, 1 defect position): 30 s on 16 vCPUs (AMD EPYC).", "r²SCAN+rVV10 relaxation in a fixed cell, 2 runs (2×2×2 k-mesh): 36 s (71 atoms, 4 steps) and 44 s (72 atoms, 5 steps) on 16 vCPUs (Intel Xeon).", "r²SCAN+rVV10 single point, 4 runs (71 atoms): from 35 s (2×2×2 k-mesh) to 93 s (18 k-points) on 16 vCPUs, summing to 3.4 min.", "r²SCAN+rVV10 single point, 2 runs (3 atoms): 9 s (192 k-points) and 12 s (432 k-points) on 4 vCPUs (Intel Xeon).", "Together these used 86 vCPU-minutes.", "Its runs, timed or not, include those on the perfect crystal, but not any shared ones behind its element's energy."]}}